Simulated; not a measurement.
{"formula": "Na4Ce3MnSe8", "space_group": "R-3m", "property": "magnetic ground state among collinear orders", "method": {"name": "r²SCAN+rVV10", "program": "dft", "known_error": "On compounds of Ce, Yb and the actinides in our tests, it told rightly whether a magnet has a net moment or is an antiferromagnet in 29 of 41, and gave moments to 30 of 43 that have no magnetic order. Its competing phases and elements may have used any of our builds. Put on one zero, their energies agreed within 0.13 meV per atom in nine of ten, but about one magnetic run in fifty ended in another state."}, "notes": ["The moments are spins alone, and a site's is that within a sphere whose radius is about 0.4 of its atom's shortest bond.", "The polarisation is averaged over about 0.1 eV.", "r²SCAN leaves the 4f electron of trivalent Ce at the Fermi level, which can make an insulator a metal. A partly filled 4f shell has several states in r²SCAN, and a calculation can end in one that is up to 0.1 eV per atom above the lowest.", "Without a U, r²SCAN+rVV10 can turn an insulating sulfide or selenide with moments into a metal, as r²SCAN did GaV₄S₈ in our tests, though most such metals had no gap in HSE06 either.", "r²SCAN+rVV10 can give a metal moments that are too large, or that the real one lacks, and can choose the wrong order.", "The moment on Ce is the spin alone, without the orbital moment, which opposes the spin and is usually larger."], "caution": "Some of these results are doubtful; see the notes after them.", "structure": {"cell": {"a": 8.341, "c": 20.536}, "sites": [["Na", "3a", 0, 0, 0], ["Na", "9e", 0.5, 0, 0], ["Ce", "9d", 0.5, 0, 0.5], ["Mn", "3b", 0, 0, 0.5], ["Se", "6c", 0, 0, 0.2473], ["Se", "18h", 0.1614, 0.8386, 0.577]], "relaxed_in": "r²SCAN+rVV10", "starting_structure": "a calculated one from the Alexandria database"}, "values": {"magnetic_order": "ferromagnetic", "kind_of_order_is_decided_in_this_method": false, "net_moment_μB_per_formula_unit": 7.0, "magnetisation_T": 0.2, "site_moments_μB": {"Ce": 0.74, "Mn": 4.51}, "spin_polarisation_at_fermi_level_percent": 100, "whole_band_gap_of_the_insulating_spin_eV": 2.34, "list_of_orders": [{"order": "spins opposed in none of the Ce–Ce pairs at 4.17 Å, all at 7.26 Å and none of the Ce–Mn pairs at 4.17 Å", "energy_meV_per_magnetic_atom": -0.2}, {"order": "parallel spins", "energy_meV_per_magnetic_atom": 0}, {"order": "spins opposed in 2/3 of the Ce–Ce pairs at 4.17 Å, 2/3 at 7.26 Å and 1/3 of the Ce–Mn pairs at 4.17 Å", "energy_meV_per_magnetic_atom": 3.3}, {"order": "Ce opposed to Mn (spins opposed in none of the Ce–Ce pairs at 4.17 Å, none at 7.26 Å and all of the Ce–Mn pairs at 4.17 Å)", "energy_meV_per_magnetic_atom": 4.4}]}, "ground_state": {"method": "r²SCAN+rVV10", "program": "dft", "energy_above_hull_meV_per_atom": 14}, "notes_on_the_results": {"notes": ["By their coarse meshes of k-points, the list's energies can be several meV off.", "The magnetic order is undecided, since the lowest states are too close to rank with confidence. One of them has opposed spins and no net moment, and the values are for another.", "No state is clearly lower than this one, of those found from ten collinear starts. The list's distances and energies, per Ce or Mn atom, are from rougher runs with fewer k-points, on the structure relaxed from parallel spins. With the full k-points, and relaxed only where that promised a gain, the best other state lies 0.2 meV per Ce or Mn atom lower. That is so slight that parallel spins are shown by convention. The list leaves out further states, from +3.9 up.", "The ground state's Fermi level lies less than 0.1 eV below a gap of about 0.7 eV, with 1 hole between them for every 16 atoms. It is a half-metal, with its gap in the minority spin."]}}